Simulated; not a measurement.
{"formula": "CuCoMnO4", "space_group": "C222_1", "property": "electric field gradients and quadrupole couplings", "method": {"name": "r²SCAN+U (U = 3 eV on Cu, 2.3 eV on Co and 1.7 eV on Mn)", "program": "dft", "known_error": "In our tests on 74 crystals, none a known magnet or with a U, 83 quadrupole couplings lay typically 10% from the measured ones, but small ones can be far off, and in four salts with nearly degenerate d orbitals Fe's Mössbauer splittings were mostly 1.6 to 3 times too large."}, "notes": ["The gradients are for atoms at rest. Vzz is the tensor's principal value of largest size. A coupling is the size of eQVzz/h, for the isotope's tabulated quadrupole moment Q (Stone, IAEA, INDC(NDS)-0833, 2021). A site's number counts its element's sites in the structure's order.", "The remaining notes are on the crystal's structure and ground state.", "In our tests on ten oxides and oxychlorides of divalent Cu, the gap in r²SCAN with a U missed measured ones by 0.4 eV on average, and was from 1.0 too narrow to 0.4 too wide.", "r²SCAN+U can choose the wrong magnetic order, or give one to a crystal that really has none.", "Where Cu is beyond divalent, the gap and the moments can be false: r²SCAN with a U gave both to LaCuO₃, whose films are paramagnetic metals (Wang et al., arXiv:2504.07369, 2025).", "With a U, an order of the d orbitals can distort a crystal far more than it really does."], "caution": "Some of these results are doubtful; see the notes after them.", "structure": {"cell": {"a": 8.165, "b": 8.683, "c": 8.12}, "sites": [["Cu", "8c", 0.1234, 0.1284, 0.1234], ["Co", "4a", 0.7628, 0, 0], ["Co", "4b", 0, 0.7412, 0.25], ["Mn", "8c", 0.1274, 0.3793, 0.3726], ["O", "8c", 0.1094, 0.3895, 0.1429], ["O", "8c", 0.114, 0.1582, 0.372], ["O", "8c", 0.1347, 0.3969, 0.6094], ["O", "8c", 0.1446, 0.129, 0.878]], "relaxed_in": "r²SCAN+U (U = 3 eV on Cu, 2.3 eV on Co and 1.7 eV on Mn)", "starting_structure": "a calculated one from the Open Quantum Materials Database"}, "values": {"sites": {"Cu": {"Vzz_1e21_V_per_m2": -20.4, "asymmetry": 0.18, "isotope": "63Cu", "quadrupole_coupling_size_MHz": 109, "highest_NQR_line_MHz": 54.7}, "Co1": {"Vzz_1e21_V_per_m2": -3.15, "asymmetry": 0.75, "isotope": "59Co", "quadrupole_coupling_size_MHz": 32.0, "highest_NQR_line_MHz": 6.44}, "Co2": {"Vzz_1e21_V_per_m2": -2.37, "asymmetry": 0.84, "isotope": "59Co", "quadrupole_coupling_size_MHz": 24.0, "highest_NQR_line_MHz": 4.76}, "Mn": {"Vzz_1e21_V_per_m2": 1.92, "asymmetry": 0.97, "isotope": "55Mn", "quadrupole_coupling_size_MHz": 15.4, "highest_NQR_line_MHz": 4.08}, "O1": {"Vzz_1e21_V_per_m2": -7.39, "asymmetry": 0.13, "isotope": "17O", "quadrupole_coupling_size_MHz": 4.58, "highest_NQR_line_MHz": 1.37}, "O2": {"Vzz_1e21_V_per_m2": 4.38, "asymmetry": 0.23, "isotope": "17O", "quadrupole_coupling_size_MHz": 2.71, "highest_NQR_line_MHz": 0.805}, "O3": {"Vzz_1e21_V_per_m2": -2.78, "asymmetry": 0.39, "isotope": "17O", "quadrupole_coupling_size_MHz": 1.72, "highest_NQR_line_MHz": 0.502}, "O4": {"Vzz_1e21_V_per_m2": -5.57, "asymmetry": 0.8, "isotope": "17O", "quadrupole_coupling_size_MHz": 3.45, "highest_NQR_line_MHz": 0.941}}}, "ground_state": {"method": "r²SCAN+U", "program": "dft", "energy_above_hull_meV_per_atom": 24, "magnetic_order": "antiferromagnetic"}, "notes_on_the_results": {"notes": ["By Löwdin's projections, Cu's d orbitals hold 9.29 electrons, and dxy + dx²−y² − (dxz + dyz)/2 − dz² is −0.65, with z along the axis of Vzz. These counts move charge from anions to cations, so they compare only between sites with like neighbours, and to about 0.03 electron. A positive imbalance makes Vzz more positive, but uneven p orbitals, which aren't counted, often outweigh it.", "The gradients are those of the magnetic state, whose order, uneven filling of the orbitals or slight distortion can give a site a gradient or an asymmetry that the structure's symmetry forbids. Where it makes a site's atoms differ, the largest is given. Vzz runs from −1.66 to +1.92 at Mn, from −7.39 to −6.86 at O1 and from +4.23 to +4.38 at O2. An NQR line leaves out the hyperfine field of that order, which would split it.", "Where the asymmetry is near 1, Vzz's sign and axis say little.", "The remaining notes are on the crystal's structure and ground state.", "The crystal's relaxation began in space group P4_122 with 28 atoms in the primitive cell, and didn't keep that symmetry.", "The electrons with a U may settle in several states, and this is the lowest that a search found in this cell."]}, "run_times": {"this_property": ["r²SCAN+U single point with electric field gradients (28 atoms, 150 k-points, spin-polarised): 5.6 min on 16 vCPUs (Intel Xeon).", "r²SCAN+U single point (28 atoms, 150 k-points, spin-polarised): 5.7 min on 16 vCPUs (Intel Xeon).", "Together these used 3.0 vCPU-hours."]}}